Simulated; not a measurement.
{"formula": "LaC6N9", "space_group": "Cmcm", "property": "infrared spectrum", "method": {"name": "r²SCAN, from the harmonic vibrations at Γ and the Born charges", "program": "dft", "known_error": "In our tests of r²SCAN on 200 measured infrared and Raman lines of 41 crystals, half of the frequencies were within 1.6% and nine in ten within 7%, soft ones worst, but no intensity was compared with a measurement."}, "notes": ["By symmetry, the optical modes are 14Ag + 13B1g + 9B2g + 12B3g, seen in Raman spectra alone; 11B1u + 13B2u + 12B3u, seen in infrared spectra alone; and 9Au, seen in neither.", "Only a few kinds of bond are examined in naming a mode's motion, so it may also stretch others.", "The lines are at their harmonic, transverse frequencies. Stability away from Γ wasn't calculated. Intensities are areas, averaged over directions and for a mole of the formula as it's written. A relative one has the largest as 100, and is null where symmetry forbids the line. Brackets give the direction of the field that is absorbed. Only the main shares of the kinetic energy are given.", "The remaining notes are on the crystal's structure and ground state.", "The gap in r²SCAN is typically 20 to 30% too narrow, by our tests."], "values": {"infrared_active_lines": 36, "strongest_line_cm-1": 2235, "its_intensity_km_per_mol": 8105, "total_intensity_km_per_mol": 12754, "highest_polar_longitudinal_frequency_cm-1": 2340, "lines": [{"frequency_cm-1": 48, "symmetry": "Ag", "relative_intensity": null, "raman_active": true, "kinetic_energy": "La 64%, N 26%"}, {"frequency_cm-1": 54, "symmetry": "Au", "relative_intensity": null, "raman_active": false, "kinetic_energy": "N 73%, C 27%", "motion": "shifts C₂N₃ groups"}, {"frequency_cm-1": 76, "symmetry": "B1u (∥ c)", "relative_intensity": 0, "raman_active": false, "kinetic_energy": "N 64%, C 35%", "motion": "shifts C₂N₃ groups"}, {"frequency_cm-1": 79, "symmetry": "B1g", "relative_intensity": null, "raman_active": true, "kinetic_energy": "La 44%, N 37%, C 19%"}, {"frequency_cm-1": 82, "symmetry": "B1g", "relative_intensity": null, "raman_active": true, "kinetic_energy": "N 64%, C 26%", "motion": "shifts C₂N₃ groups"}, {"frequency_cm-1": 84, "symmetry": "B3u (∥ a)", "relative_intensity": 0, "raman_active": false, "kinetic_energy": "N 73%, C 27%", "motion": "shifts C₂N₃ groups"}, {"frequency_cm-1": 85, "symmetry": "B2g", "relative_intensity": null, "raman_active": true, "kinetic_energy": "N 73%, C 27%", "motion": "shifts C₂N₃ groups"}, {"frequency_cm-1": 86, "symmetry": "B3g", "relative_intensity": null, "raman_active": true, "kinetic_energy": "La 49%, N 35%, C 16%"}, {"frequency_cm-1": 94, "symmetry": "B3g", "relative_intensity": null, "raman_active": true, "kinetic_energy": "N 64%, C 35%", "motion": "shifts C₂N₃ groups"}, {"frequency_cm-1": 104, "symmetry": "B2u (∥ b)", "relative_intensity": 0, "raman_active": false, "kinetic_energy": "N 63%, C 21%, La 16%"}, {"frequency_cm-1": 106, "symmetry": "B1u (∥ c)", "relative_intensity": 0, "raman_active": false, "kinetic_energy": "N 57%, C 26%, La 17%", "motion": "shifts C₂N₃ groups"}, {"frequency_cm-1": 114, "symmetry": "Ag", "relative_intensity": null, "raman_active": true, "kinetic_energy": "N 72%, C 28%", "motion": "shifts C₂N₃ groups"}, {"frequency_cm-1": 117, "symmetry": "B3g", "relative_intensity": null, "raman_active": true, "kinetic_energy": "N 75%", "motion": "turns C₂N₃ groups"}, {"frequency_cm-1": 132, "symmetry": "Au", "relative_intensity": null, "raman_active": false, "kinetic_energy": "N 82%, C 18%", "motion": "turns C₂N₃ groups"}, {"frequency_cm-1": 135, "symmetry": "B1g", "relative_intensity": null, "raman_active": true, "kinetic_energy": "N 60%, La 22%, C 18%"}, {"frequency_cm-1": 136, "symmetry": "B2g", "relative_intensity": null, "raman_active": true, "kinetic_energy": "N 81%, C 19%", "motion": "turns C₂N₃ groups"}, {"frequency_cm-1": 136, "symmetry": "B3g", "relative_intensity": null, "raman_active": true, "kinetic_energy": "N 65%, C 34%", "motion": "shifts C₂N₃ groups"}, {"frequency_cm-1": 137, "symmetry": "B3u (∥ a)", "relative_intensity": 2, "raman_active": false, "kinetic_energy": "N 52%, La 33%, C 16%"}, {"frequency_cm-1": 143, "symmetry": "B2u (∥ b)", "relative_intensity": 0, "raman_active": false, "kinetic_energy": "N 61%, C 27%", "motion": "shifts C₂N₃ groups"}, {"frequency_cm-1": 147, "symmetry": "Ag", "relative_intensity": null, "raman_active": true, "kinetic_energy": "N 59%, C 38%", "motion": "shifts C₂N₃ groups"}, {"frequency_cm-1": 152, "symmetry": "B1u (∥ c)", "relative_intensity": 0, "raman_active": false, "kinetic_energy": "N 62%, C 23%"}, {"frequency_cm-1": 158, "symmetry": "B3u (∥ a)", "relative_intensity": 0, "raman_active": false, "kinetic_energy": "N 82%, C 18%", "motion": "turns C₂N₃ groups"}, {"frequency_cm-1": 165, "symmetry": "B1u (∥ c)", "relative_intensity": 2, "raman_active": false, "kinetic_energy": "N 82%", "motion": "turns C₂N₃ groups"}, {"frequency_cm-1": 169, "symmetry": "Au", "relative_intensity": null, "raman_active": false, "kinetic_energy": "N 79%, C 21%", "motion": "turns C₂N₃ groups"}, {"frequency_cm-1": 174, "symmetry": "B2g", "relative_intensity": null, "raman_active": true, "kinetic_energy": "N 82%, C 18%", "motion": "turns C₂N₃ groups"}, {"frequency_cm-1": 178, "symmetry": "B1g", "relative_intensity": null, "raman_active": true, "kinetic_energy": "N 82%, C 17%", "motion": "turns C₂N₃ groups"}, {"frequency_cm-1": 183, "symmetry": "B2u (∥ b)", "relative_intensity": 1, "raman_active": false, "kinetic_energy": "N 44%, C 32%, La 24%", "motion": "shifts C₂N₃ groups"}, {"frequency_cm-1": 184, "symmetry": "Ag", "relative_intensity": null, "raman_active": true, "kinetic_energy": "N 45%, La 31%, C 24%", "motion": "shifts C₂N₃ groups"}, {"frequency_cm-1": 190, "symmetry": "B2u (∥ b)", "relative_intensity": 0, "raman_active": false, "kinetic_energy": "N 82%, C 15%", "motion": "bends C₂N₃ groups"}, {"frequency_cm-1": 190, "symmetry": "B1u (∥ c)", "relative_intensity": 0, "raman_active": false, "kinetic_energy": "N 87%"}, {"frequency_cm-1": 198, "symmetry": "B3g", "relative_intensity": null, "raman_active": true, "kinetic_energy": "N 92%", "motion": "bends C₂N₃ groups"}, {"frequency_cm-1": 198, "symmetry": "Ag", "relative_intensity": null, "raman_active": true, "kinetic_energy": "N 87%", "motion": "bends C₂N₃ groups"}, {"frequency_cm-1": 203, "symmetry": "B3g", "relative_intensity": null, "raman_active": true, "kinetic_energy": "N 85%", "motion": "turns C₂N₃ groups"}, {"frequency_cm-1": 211, "symmetry": "Ag", "relative_intensity": null, "raman_active": true, "kinetic_energy": "N 95%", "motion": "bends C₂N₃ groups"}, {"frequency_cm-1": 216, "symmetry": "Au", "relative_intensity": null, "raman_active": false, "kinetic_energy": "N 74%, C 26%", "motion": "turns C₂N₃ groups"}, {"frequency_cm-1": 217, "symmetry": "B2u (∥ b)", "relative_intensity": 0, "raman_active": false, "kinetic_energy": "N 94%", "motion": "bends C₂N₃ groups"}, {"frequency_cm-1": 221, "symmetry": "B1u (∥ c)", "relative_intensity": 0, "raman_active": false, "kinetic_energy": "N 85%"}, {"frequency_cm-1": 221, "symmetry": "B1g", "relative_intensity": null, "raman_active": true, "kinetic_energy": "N 74%, C 24%", "motion": "turns C₂N₃ groups"}, {"frequency_cm-1": 223, "symmetry": "B2g", "relative_intensity": null, "raman_active": true, "kinetic_energy": "N 73%, C 27%", "motion": "turns C₂N₃ groups"}, {"frequency_cm-1": 225, "symmetry": "B3g", "relative_intensity": null, "raman_active": true, "kinetic_energy": "N 58%, La 33%"}, {"frequency_cm-1": 229, "symmetry": "B3u (∥ a)", "relative_intensity": 0, "raman_active": false, "kinetic_energy": "N 74%, C 25%", "motion": "turns C₂N₃ groups"}, {"frequency_cm-1": 231, "symmetry": "Ag", "relative_intensity": null, "raman_active": true, "kinetic_energy": "N 83%, C 16%"}, {"frequency_cm-1": 242, "symmetry": "B3u (∥ a)", "relative_intensity": 5, "raman_active": false, "kinetic_energy": "N 58%, La 25%, C 17%", "motion": "turns C₂N₃ groups"}, {"frequency_cm-1": 243, "symmetry": "B1g", "relative_intensity": null, "raman_active": true, "kinetic_energy": "N 58%, La 22%, C 19%", "motion": "stretches La–N"}, {"frequency_cm-1": 254, "symmetry": "B2u (∥ b)", "relative_intensity": 0, "raman_active": false, "kinetic_energy": "N 85%"}, {"frequency_cm-1": 509, "symmetry": "Au", "relative_intensity": null, "raman_active": false, "kinetic_energy": "C 81%, N 19%", "motion": "bends C₂N₃ groups"}, {"frequency_cm-1": 511, "symmetry": "B3u (∥ a)", "relative_intensity": 0, "raman_active": false, "kinetic_energy": "C 81%, N 19%", "motion": "bends C₂N₃ groups"}, {"frequency_cm-1": 515, "symmetry": "B2g", "relative_intensity": null, "raman_active": true, "kinetic_energy": "C 81%, N 19%", "motion": "bends C₂N₃ groups"}, {"frequency_cm-1": 516, "symmetry": "B1g", "relative_intensity": null, "raman_active": true, "kinetic_energy": "C 81%, N 19%", "motion": "bends C₂N₃ groups"}, {"frequency_cm-1": 520, "symmetry": "B3u (∥ a)", "relative_intensity": 1, "raman_active": false, "kinetic_energy": "C 81%, N 19%", "motion": "bends C₂N₃ groups"}, {"frequency_cm-1": 521, "symmetry": "B1g", "relative_intensity": null, "raman_active": true, "kinetic_energy": "C 80%, N 20%", "motion": "bends C₂N₃ groups"}, {"frequency_cm-1": 530, "symmetry": "Au", "relative_intensity": null, "raman_active": false, "kinetic_energy": "C 81%, N 19%", "motion": "bends C₂N₃ groups"}, {"frequency_cm-1": 530, "symmetry": "B1u (∥ c)", "relative_intensity": 0, "raman_active": false, "kinetic_energy": "C 60%, N 40%", "motion": "bends C₂N₃ groups"}, {"frequency_cm-1": 532, "symmetry": "B2u (∥ b)", "relative_intensity": 2, "raman_active": false, "kinetic_energy": "C 60%, N 40%", "motion": "bends C₂N₃ groups"}, {"frequency_cm-1": 533, "symmetry": "B2g", "relative_intensity": null, "raman_active": true, "kinetic_energy": "C 80%, N 20%", "motion": "bends C₂N₃ groups"}, {"frequency_cm-1": 537, "symmetry": "B1u (∥ c)", "relative_intensity": 0, "raman_active": false, "kinetic_energy": "C 61%, N 39%", "motion": "bends C₂N₃ groups"}, {"frequency_cm-1": 541, "symmetry": "B3g", "relative_intensity": null, "raman_active": true, "kinetic_energy": "C 60%, N 40%", "motion": "bends C₂N₃ groups"}, {"frequency_cm-1": 543, "symmetry": "B3u (∥ a)", "relative_intensity": 0, "raman_active": false, "kinetic_energy": "C 80%, N 20%", "motion": "bends C₂N₃ groups"}, {"frequency_cm-1": 543, "symmetry": "B3g", "relative_intensity": null, "raman_active": true, "kinetic_energy": "C 61%, N 39%", "motion": "bends C₂N₃ groups"}, {"frequency_cm-1": 545, "symmetry": "Ag", "relative_intensity": null, "raman_active": true, "kinetic_energy": "C 61%, N 39%", "motion": "bends C₂N₃ groups"}, {"frequency_cm-1": 545, "symmetry": "Au", "relative_intensity": null, "raman_active": false, "kinetic_energy": "C 79%, N 21%", "motion": "bends C₂N₃ groups"}, {"frequency_cm-1": 546, "symmetry": "B1g", "relative_intensity": null, "raman_active": true, "kinetic_energy": "C 81%, N 19%", "motion": "bends C₂N₃ groups"}, {"frequency_cm-1": 547, "symmetry": "B2g", "relative_intensity": null, "raman_active": true, "kinetic_energy": "C 80%, N 20%", "motion": "bends C₂N₃ groups"}, {"frequency_cm-1": 677, "symmetry": "B1u (∥ c)", "relative_intensity": 1, "raman_active": false, "kinetic_energy": "C 71%, N 29%", "motion": "bends C₂N₃ groups"}, {"frequency_cm-1": 683, "symmetry": "B3g", "relative_intensity": null, "raman_active": true, "kinetic_energy": "C 71%, N 29%", "motion": "bends C₂N₃ groups"}, {"frequency_cm-1": 684, "symmetry": "Ag", "relative_intensity": null, "raman_active": true, "kinetic_energy": "C 71%, N 29%", "motion": "bends C₂N₃ groups"}, {"frequency_cm-1": 685, "symmetry": "B2u (∥ b)", "relative_intensity": 0, "raman_active": false, "kinetic_energy": "C 70%, N 30%", "motion": "bends C₂N₃ groups"}, {"frequency_cm-1": 694, "symmetry": "Ag", "relative_intensity": null, "raman_active": true, "kinetic_energy": "C 72%, N 28%", "motion": "bends C₂N₃ groups"}, {"frequency_cm-1": 694, "symmetry": "B2u (∥ b)", "relative_intensity": 0, "raman_active": false, "kinetic_energy": "C 72%, N 28%", "motion": "bends C₂N₃ groups"}, {"frequency_cm-1": 973, "symmetry": "B3g", "relative_intensity": null, "raman_active": true, "kinetic_energy": "N 83%, C 17%", "motion": "stretches C–N symmetrically"}, {"frequency_cm-1": 976, "symmetry": "B1u (∥ c)", "relative_intensity": 0, "raman_active": false, "kinetic_energy": "N 84%, C 16%", "motion": "stretches C–N symmetrically"}, {"frequency_cm-1": 977, "symmetry": "Ag", "relative_intensity": null, "raman_active": true, "kinetic_energy": "N 84%, C 16%", "motion": "stretches C–N symmetrically"}, {"frequency_cm-1": 977, "symmetry": "B2u (∥ b)", "relative_intensity": 0, "raman_active": false, "kinetic_energy": "N 84%, C 16%", "motion": "stretches C–N symmetrically"}, {"frequency_cm-1": 993, "symmetry": "B2u (∥ b)", "relative_intensity": 0, "raman_active": false, "kinetic_energy": "N 85%, C 15%", "motion": "stretches C–N symmetrically"}, {"frequency_cm-1": 994, "symmetry": "Ag", "relative_intensity": null, "raman_active": true, "kinetic_energy": "N 84%, C 15%", "motion": "stretches C–N symmetrically"}, {"frequency_cm-1": 1385, "symmetry": "B1g", "relative_intensity": null, "raman_active": true, "kinetic_energy": "N 98%", "motion": "stretches C–N antisymmetrically"}, {"frequency_cm-1": 1385, "symmetry": "B3u (∥ a)", "relative_intensity": 4, "raman_active": false, "kinetic_energy": "N 98%", "motion": "stretches C–N antisymmetrically"}, {"frequency_cm-1": 1387, "symmetry": "Au", "relative_intensity": null, "raman_active": false, "kinetic_energy": "N 98%", "motion": "stretches C–N antisymmetrically"}, {"frequency_cm-1": 1389, "symmetry": "B3u (∥ a)", "relative_intensity": 2, "raman_active": false, "kinetic_energy": "N 98%", "motion": "stretches C–N antisymmetrically"}, {"frequency_cm-1": 1391, "symmetry": "B2g", "relative_intensity": null, "raman_active": true, "kinetic_energy": "N 98%", "motion": "stretches C–N antisymmetrically"}, {"frequency_cm-1": 1394, "symmetry": "B1g", "relative_intensity": null, "raman_active": true, "kinetic_energy": "N 98%", "motion": "stretches C–N antisymmetrically"}, {"frequency_cm-1": 2228, "symmetry": "Au", "relative_intensity": null, "raman_active": false, "kinetic_energy": "C 65%, N 35%", "motion": "stretches C–N"}, {"frequency_cm-1": 2228, "symmetry": "B1g", "relative_intensity": null, "raman_active": true, "kinetic_energy": "C 65%, N 35%", "motion": "stretches C–N"}, {"frequency_cm-1": 2232, "symmetry": "B2g", "relative_intensity": null, "raman_active": true, "kinetic_energy": "C 65%, N 35%", "motion": "stretches C–N"}, {"frequency_cm-1": 2235, "symmetry": "B3u (∥ a)", "relative_intensity": 100, "raman_active": false, "kinetic_energy": "C 65%, N 35%", "motion": "stretches C–N"}, {"frequency_cm-1": 2240, "symmetry": "B3u (∥ a)", "relative_intensity": 16, "raman_active": false, "kinetic_energy": "C 65%, N 35%", "motion": "stretches C–N"}, {"frequency_cm-1": 2252, "symmetry": "B1g", "relative_intensity": null, "raman_active": true, "kinetic_energy": "C 65%, N 35%", "motion": "stretches C–N"}, {"frequency_cm-1": 2297, "symmetry": "B3g", "relative_intensity": null, "raman_active": true, "kinetic_energy": "C 66%, N 34%", "motion": "stretches C–N"}, {"frequency_cm-1": 2298, "symmetry": "Ag", "relative_intensity": null, "raman_active": true, "kinetic_energy": "C 66%, N 34%", "motion": "stretches C–N"}, {"frequency_cm-1": 2300, "symmetry": "B1u (∥ c)", "relative_intensity": 9, "raman_active": false, "kinetic_energy": "C 66%, N 34%", "motion": "stretches C–N"}, {"frequency_cm-1": 2303, "symmetry": "B2u (∥ b)", "relative_intensity": 5, "raman_active": false, "kinetic_energy": "C 66%, N 34%", "motion": "stretches C–N"}, {"frequency_cm-1": 2306, "symmetry": "Ag", "relative_intensity": null, "raman_active": true, "kinetic_energy": "C 66%, N 34%", "motion": "stretches C–N"}, {"frequency_cm-1": 2317, "symmetry": "B2u (∥ b)", "relative_intensity": 0, "raman_active": false, "kinetic_energy": "C 66%, N 34%", "motion": "stretches C–N"}]}, "structure": {"cell": {"a": 7.965, "b": 11.714, "c": 10.372}, "sites": [["La", "4c", 0, 0.2131, 0.25], ["C", "8g", 0.1408, 0.9137, 0.25], ["C", "16h", 0.1418, 0.3556, 0.5497], ["N", "4c", 0, 0.9696, 0.25], ["N", "8f", 0, 0.3412, 0.0098], ["N", "8g", 0.2284, 0.3692, 0.25], ["N", "16h", 0.225, 0.1349, 0.0949]], "relaxed_in": "r²SCAN", "starting_structure": "a calculated one from the Materials Project"}, "ground_state": {"method": "r²SCAN", "program": "dft", "energy_above_hull_meV_per_atom": 279, "magnetic_order": "none"}, "notes_on_the_results": {"notes": ["The Born charges, as means over directions and each element's atoms, are 4.78 for La, 1.35 for C and −1.43 for N. A line's dipole needn't follow from the mean Born charges, since their principal values run from 3.88 to 6.25 for La, from 0.27 to 3.53 for C and from −3.49 to −0.22 for N."]}, "run_times": {"this_property": ["r²SCAN DFPT Γ-point phonons, permittivity and Born charges with their ground state (32 atoms, 24 k-points, further k-points of its own for the field's response): 65 s on 16 vCPUs (AMD EPYC)."]}}